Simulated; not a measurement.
{"material": "amorphous Fe₅₁B₂₆Co₂₃", "nominal_atomic_percent": {"B": 26.0, "Co": 23.0, "Fe": 51.0}, "how_its_cells_were_made": "The learned potential PET-OMat-S 1.0 cooled 4 melts of about 100 atoms (starting temperature 2500 to 2700 K) at 68 to 75 K/ps, with its pressure corrected to DFT's, to 45% of their starting temperature, and then to 300 K in a few ps. VASP, in r²SCAN at one k-point, with collinear spin from a ferromagnetic start, then relaxed each glass's atoms and volume at 0 K. So fast a quench leaves more disorder than a real glass has, and the composition may really crystallise or unmix.", "cell": "Number 4 of 4. One cell's values scatter about the glass's.", "atoms_in_the_cell": {"B": 27, "Co": 23, "Fe": 52}, "structure": {"method": "A learned potential's quench, relaxed in r²SCAN by VASP.", "cubic_cell_side_angstrom": 10.015, "positions_angstrom": {"B": [[0.06, 8.04, 1.77], [3.57, 4.72, 4.23], [0.69, 9.3, 8.04], [4.78, 8.67, 5.21], [1.94, 0.59, 3.01], [3.56, 2.64, 9.58], [5.73, 1.23, 3.3], [1.54, 7.95, 2.76], [9.45, 9.63, 1.53], [9.15, 4.8, 4.77], [6.4, 4.12, 2.9], [7.68, 2.99, 0.31], [1.29, 3.24, 1.69], [5.36, 5.56, 7.05], [2.31, 6.17, 9.15], [4.68, 7.56, 3.39], [5.68, 1.38, 6.7], [8.46, 2.38, 1.89], [7.72, 7.98, 6.28], [4.8, 2.69, 5.86], [8.12, 8.86, 4.66], [0.9, 3.44, 6.77], [6.8, 8.58, 7.94], [7.48, 1.41, 6.82], [2.38, 6.34, 6.32], [9.92, 3.59, 8.18], [0.55, 4.91, 1.29]], "Co": [[3.08, 9.03, 3.79], [6.49, 7.38, 4.51], [9.75, 5.18, 6.76], [5.81, 2.57, 9.61], [7.8, 0.58, 3.02], [3.72, 6.69, 7.83], [1.62, 9.46, 1.43], [3.86, 4.44, 6.28], [4.15, 2.03, 7.75], [5.69, 7.52, 6.76], [1.96, 4.88, 7.65], [1.39, 7.5, 4.86], [2.26, 2.51, 3.53], [8.08, 3.22, 3.78], [1.85, 2.54, 8.48], [2.28, 1.83, 0.93], [2.29, 0.4, 7.45], [4.61, 3.01, 3.72], [8.31, 3.31, 6.3], [8.64, 6.61, 0.81], [6.32, 0.53, 8.57], [4.26, 0.77, 5.14], [2.89, 6.65, 3.2]], "Fe": [[3.99, 6.18, 0.53], [0.05, 9.2, 3.61], [4.1, 6.58, 5.2], [0.15, 1.45, 2.46], [9.91, 8.9, 6.19], [2.88, 8.48, 6.25], [8.4, 4.47, 1.53], [8.09, 8.16, 2.64], [6.66, 9.7, 5.93], [1.51, 0.52, 5.07], [3.82, 0.51, 9.72], [1.03, 7.21, 7.61], [8.8, 0.86, 5.15], [0.12, 3.99, 3.06], [6.45, 2.45, 1.94], [4.29, 4.46, 8.78], [8.59, 7.11, 8.02], [5.9, 4.56, 5.0], [0.17, 6.3, 2.96], [5.06, 8.34, 9.39], [6.56, 2.03, 4.96], [7.42, 5.71, 6.41], [9.9, 8.39, 9.74], [9.87, 3.02, 0.24], [2.19, 4.27, 0.07], [1.54, 6.79, 0.94], [8.0, 4.56, 8.79], [7.48, 8.58, 9.92], [4.58, 9.58, 7.38], [8.55, 9.77, 7.93], [8.3, 2.18, 8.52], [8.21, 0.84, 0.46], [2.51, 4.65, 2.45], [5.0, 5.57, 2.89], [5.91, 0.07, 1.13], [0.17, 5.54, 9.29], [3.8, 8.44, 1.53], [0.58, 0.71, 9.57], [2.49, 8.47, 9.18], [1.54, 4.94, 4.98], [5.7, 9.28, 3.39], [6.18, 3.55, 7.31], [6.09, 7.31, 1.6], [6.23, 4.83, 0.74], [6.29, 6.36, 8.89], [9.1, 6.92, 5.08], [7.69, 5.72, 3.37], [4.24, 3.43, 1.34], [0.22, 2.74, 4.97], [3.92, 0.89, 2.39], [0.14, 1.46, 7.13], [2.55, 2.53, 5.97]]}}, "density": {"method": "The volume that VASP's r²SCAN gave after the learned potential's quench.", "known_error": "Against 31 measured amorphous metals it was 3% high on average, and its root-mean-square error in a change was 9%.", "g_per_cm3": 7.52}}